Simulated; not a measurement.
{"formula": "La2Si3O9", "space_group": "C2/m", "property": "effective masses", "method": {"name": "r²SCAN without spin–orbit coupling or phonons, as the bare bands' conductivity masses, averaged over each edge's carriers at 300 K", "program": "The DFT code and BoltzTraP2 26.3.1"}, "notes": ["A carrier's mass is the harmonic mean over directions.", "The distance to the next band is the least at one k-point, among the states within 0.1 eV of the edge.", "A density-of-states mass gives the effective density of states at 300 K, and can lie under the conductivity mass where a band isn't parabolic.", "Values are capped at 50 mₑ. A heavier mass is only rough, and the interpolation's noise can make it far too light.", "Coordinates of k are in the reciprocal axes of the conventional cell.", "The remaining notes are on the crystal's structure and ground state.", "The gap in r²SCAN is typically 20 to 30% too narrow, by our tests."], "caution": "Some of these results are doubtful; see the notes after them.", "structure": {"cell": {"a": 16.621, "b": 5.489, "c": 7.393, "beta": 111.34}, "sites": [["La", "4i", 0.1135, 0, 0.7141], ["La", "4i", 0.2102, 0, 0.3296], ["Si", "4g", 0, 0.2367, 0], ["Si", "4i", 0.3314, 0, 0.9566], ["Si", "4i", 0.4316, 0, 0.5732], ["O", "4h", 0, 0.2976, 0.5], ["O", "4i", 0.0222, 0, 0.1703], ["O", "4i", 0.2635, 0, 0.7375], ["O", "4i", 0.2877, 0, 0.1155], ["O", "4i", 0.4761, 0, 0.8238], ["O", "8j", 0.1083, 0.2541, 0.0134], ["O", "8j", 0.1436, 0.2792, 0.4876]], "relaxed_in": "r²SCAN", "starting_structure": "a calculated one from the Materials Project"}, "values": {"electron_mass_mₑ": 9.8, "electron_masses_by_direction_mₑ": {"along b": 4.3, "at 27° from [101]": 15, "at 17° from [10−1]": "over 50"}, "electron_density_of_states_mass_mₑ": 8.3, "effective_density_of_conduction_states_at_300_K_per_cm3": 6e+20, "conduction_bottom_at": "zone-boundary point k = (1, 0, 0)", "distance_to_the_next_conduction_band_eV": 0.05, "hole_mass_mₑ": 4.4, "hole_masses_by_direction_mₑ": {"along b": 2.2, "along a": 4.6, "normal to the ab plane": "over 50"}, "hole_density_of_states_mass_mₑ": 6.6, "effective_density_of_valence_states_at_300_K_per_cm3": 4.3e+20, "valence_top_at": "zone-boundary point k = (1, 0, 0)", "distance_to_the_next_valence_band_eV": 0.04}, "ground_state": {"method": "r²SCAN", "program": "dft", "energy_above_hull_meV_per_atom": 72, "magnetic_order": "none"}, "notes_on_the_results": {"notes": ["Electrons, whose edge lies at the zone-boundary point k = (1, 0, 0): 4.28 mₑ along b, 15.4 at 27° from [101] and 130 at 17° from [10−1], with a harmonic mean of 9.80. Their density-of-states mass, with all bands and valleys, is 8.26 mₑ. At the edge's own wavevector, the next band lies 0.21 eV higher. Among the states within 0.1 eV of the edge, that vertical distance falls to about 0.05 eV.", "Holes, whose edge lies at the zone-boundary point k = (1, 0, 0): 2.16 mₑ along b, 4.62 along a and 310 normal to the ab plane, with a harmonic mean of 4.39. Their density-of-states mass, with all bands and valleys, is 6.64 mₑ. At the edge's own wavevector, the next band lies 0.29 eV lower. Among the states within 0.1 eV of the edge, that vertical distance falls to about 0.04 eV.", "The remaining notes are on the crystal's structure and ground state.", "The crystal's relaxation began in space group P-1 with 28 atoms in the primitive cell, and ended within 0.03 Å of the higher symmetry of space group C2/m.", "Another structure of this formula, one from the Materials Project in space group P6_3/m, lies 29 meV per atom below the crystal."], "on_the_method": {"known_error": "We have no test on bands as narrow as its electrons' and holes', whose masses depend strongly on the functional, and whose real carriers often hop as small polarons."}}, "run_times": {"this_property": ["r²SCAN single point with band energies, 5 runs (28 atoms, 36 k-points): from 16 s (bands at 91 k-points) to 32 s (bands at 320 k-points) on 16 vCPUs (AMD EPYC), summing to 2.0 min.", "BoltzTraP2, band interpolation and Boltzmann transport (28 atoms, 19 bands, 445 irreducible k-points): 11 s on 4 vCPUs (AMD EPYC).", "Together these used 33 vCPU-minutes."]}}